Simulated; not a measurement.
{"reaction": "AlCl2(SH) → AlCl2 + SH", "what": "Loss of SH from dichloro(sulfanyl)aluminium as a radical, in the gas", "ligands": {"SH": "sulfanyl"}, "about": "Each species is calculated as one uncharged molecule in vacuum, in its lowest form found, whatever its form in a real solid, liquid or vapour. Molecules are chosen to fill series, and some have never been made.", "series": ["Loss of SH from MCl2(SH) as a radical, in the gas", "Loss of X from AlCl2X as a radical, in the gas", "Loss of SH from Al(SH)Z2 as a radical, in the gas"], "method": {"program": "The DFT code, in Gaussian basis sets, with all electrons and scalar relativity (X2C).", "structures": "Shapes, conformers and spins were searched with the learned potential OrbMol-v2. The lowest few of each spin were then relaxed in PBE0-D3(BJ), which also gave the harmonic vibrations. That used x2c-TZVPPall on C and H, and the energies' basis on other atoms.", "energies": "Single points on those structures, each with a search for lower electronic states, in x2c-TZVPPall (quadruple zeta from K on) with added diffuse functions, and with no counterpoise correction. Open shells are unrestricted, and so is a singlet where that lowers it. Each species has the spin that is lowest in ωB97M-V, which is the main method. ωB97M(2) is a double hybrid.", "CCSD(T)": "On restricted Hartree–Fock orbitals, in x2c-TZVPPall, plus MP2's change on going to x2c-QZVPPall with added diffuse functions. Hf to Hg instead have cc-pwCVTZ-PP and cc-pwCVQZ-PP, with core potentials. The valence is correlated, with any shells just under it, and the rest is frozen. It isn't extrapolated to a complete basis.", "thermal_terms": "An ideal gas at 1 bar, of rigid rotors with PBE0-D3(BJ)'s unscaled harmonic vibrations. The entropy of modes under about 100 cm⁻¹ is damped by Grimme's formula. Only one conformer counts, so entropies and free energies of floppy molecules are rough. All the methods share these terms, and the spin–orbit shift.", "charges_and_bond_orders": "Intrinsic charges and spin populations come from the DFT code's own form of intrinsic atomic orbitals, and bond orders are Wiberg–Mayer indices in similar orbitals.", "spin_orbit_coupling": "Only degenerate radicals' first-order lowering is counted, from their PBE0 orbitals, or for a free atom from the DFT code's built-in PBE atom."}, "check_against_measurements": "This reaction counts as unchecked, as the check had too few cases like it. On 36 measured main-group bond enthalpies (nearly all to H, halogens or alkyls, and none of them to Ga or In), ωB97M-V is off by a mean of 10 kJ/mol (3.1%), and passes the marks that were set beforehand.", "check_of_the_search": "Of 139 random reactions that were searched again, with 2.5 times the effort and other random starts, 0 of 263 species and 2 of 32 saddles came out over 4 kJ/mol lower. The largest fall in a barrier was 41 kJ/mol (13%). The reaction enthalpies moved by a mean of 0.1 kJ/mol (0.04%). That leaves out 1 whose repeat hadn't ended.", "products_less_reactants": {"enthalpy_at_298_K_kJ_per_mol": {"ωB97M-V": 395.9, "PBE0-D3(BJ)": 379.6, "r²SCAN-D4": 377.5, "ωB97M(2)": 390.3, "CCSD(T)": 388.7}, "agreement": "The 5 values agree on its sign. They span 18 kJ/mol, or 5% of ωB97M-V's.", "its_parts_kJ_per_mol": {"ωB97M-V electronic energy": 405.1, "spin–orbit shift": -2.3, "PBE0-D3(BJ) zero-point energy": -10.8, "heating to 298 K": 3.9}, "PBE0-D3(BJ)_entropy_at_298_K_J_per_mol_K": 147, "ωB97M-V_Gibbs_energy_at_1_bar_kJ_per_mol": {"298 K": 352, "500 K": 322, "700 K": 293}, "D3(BJ)_dispersion's_part_of_PBE0's_value_kJ_per_mol": 6.2}, "the_broken_bond_in_PBE0-D3(BJ)": {"ligand": "SH", "distances_Å": {"Al–S": 2.157}, "bond_order": 1.06, "relaxed_force_constant_N_per_m": 242, "ligand's_intrinsic_charge_e": -0.24, "ligand's_Bader_charge_e": -0.73, "electronic_energy_to_part_the_unrelaxed_fragments_kJ_per_mol": 388, "their_relaxation_afterwards_kJ_per_mol": {"the rest": -1, "the ligand": 0}}, "ceilings_on_the_rate": {"method": "A rough ceiling, as no path was searched: the equilibrium constant, times the rate at which the two products would rejoin if every collision of hard spheres 5 Å across did so, and at most kT/h. A barrier to rejoining, a change of spin or the need to line up makes the real rate lower, perhaps by powers of ten. It's the forward rate alone, in the high-pressure limit, so a small molecule at a reactor's pressure can be far slower, and a surface far faster. The rates aren't checked against measurements, and an error of 10 kJ/mol changes one 8-fold at 300 °C. The methods share their entropies, whose error can be tenfold too, and isn't in the spread.", "200 °C": {"log10_of_the_rate_per_s": {"ωB97M-V": -26.1, "PBE0-D3(BJ)": -24.3, "r²SCAN-D4": -24.1, "ωB97M(2)": -25.5, "CCSD(T)": -25.3}, "spread_across_methods_in_powers_of_ten": 2.0, "in_ωB97M-V": {"set_by": "the products' parting", "ΔH_kJ_per_mol": 395, "log10_of_the_prefactor_of_exp(−ΔH/RT)_per_s": 17.5}}, "300 °C": {"log10_of_the_rate_per_s": {"ωB97M-V": -18.5, "PBE0-D3(BJ)": -17.0, "r²SCAN-D4": -16.8, "ωB97M(2)": -18.0, "CCSD(T)": -17.9}, "spread_across_methods_in_powers_of_ten": 1.7, "in_ωB97M-V": {"set_by": "the products' parting", "ΔH_kJ_per_mol": 395, "log10_of_the_prefactor_of_exp(−ΔH/RT)_per_s": 17.5}}, "400 °C": {"log10_of_the_rate_per_s": {"ωB97M-V": -13.2, "PBE0-D3(BJ)": -11.9, "r²SCAN-D4": -11.8, "ωB97M(2)": -12.8, "CCSD(T)": -12.6}, "spread_across_methods_in_powers_of_ten": 1.4, "in_ωB97M-V": {"set_by": "the products' parting", "ΔH_kJ_per_mol": 394, "log10_of_the_prefactor_of_exp(−ΔH/RT)_per_s": 17.4}}}, "species": [{"species": "AlCl2(SH)", "name": "dichloro(sulfanyl)aluminium", "formula": "HAlCl2S", "spin": "singlet", "starts_relaxed": {"by the learned potential": 24, "by DFT, until clearly higher": 3}, "in_PBE0-D3(BJ)": {"bonds_to_the_centre": [{"ligand": "Cl", "count": 2, "distances_Å": {"Al–Cl": 2.079}, "bond_order": 0.95, "relaxed_force_constant_N_per_m": 269, "ligand's_intrinsic_charge_e": -0.36}, {"ligand": "SH", "count": 1, "distances_Å": {"Al–S": 2.157}, "bond_order": 1.06, "relaxed_force_constant_N_per_m": 242, "ligand's_intrinsic_charge_e": -0.24}], "angles_degrees": {"Cl–Al–Cl": [120], "Cl–Al–S": [119, 121]}, "centre's_charge_e": {"intrinsic": 0.95, "Bader": 2.35}, "dipole_moment_D": 1.02, "highest_filled_level_eV": -8.28, "orbital_gap_eV": 6.99, "zero_point_energy_kJ_per_mol": 34.0, "entropy_at_298_K_J_per_mol_K": 338, "strongest_harmonic_infrared_bands_[cm⁻¹,km/mol]": [[194, 24], [268, 10], [581, 101], [603, 161], [691, 52]], "atoms_Å": "Al 0.000 0.000 0.000; Cl -0.709 1.190 -1.550; Cl 1.936 -0.744 -0.067; S -1.245 -0.484 1.694; H -2.277 0.221 1.196"}}, {"species": "AlCl2", "name": "aluminium dichloride", "formula": "AlCl2", "spin": "doublet", "⟨S²⟩_in_ωB97M-V": 0.751, "starts_relaxed": {"by the learned potential": 8, "by DFT, until clearly higher": 3}, "in_PBE0-D3(BJ)": {"bonds_to_the_centre": [{"ligand": "Cl", "count": 2, "distances_Å": {"Al–Cl": 2.101}, "bond_order": 1.0, "relaxed_force_constant_N_per_m": 241, "ligand's_intrinsic_charge_e": -0.36}], "angles_degrees": {"Cl–Al–Cl": [119]}, "centre's_charge_e": {"intrinsic": 0.72, "Bader": 1.63}, "centre's_intrinsic_spin_population": 0.83, "dipole_moment_D": 1.49, "highest_filled_level_eV": -6.72, "orbital_gap_eV": 3.38, "zero_point_energy_kJ_per_mol": 7.0, "entropy_at_298_K_J_per_mol_K": 290, "strongest_harmonic_infrared_bands_[cm⁻¹,km/mol]": [[144, 7], [456, 46], [571, 169]], "atoms_Å": "Al 0.000 0.000 0.000; Cl 0.997 0.455 -1.792; Cl 0.917 -1.303 1.369"}}, {"species": "SH", "name": "sulfanyl radical", "formula": "HS", "smiles": "[SH]", "spin": "doublet", "⟨S²⟩_in_ωB97M-V": 0.753}], "run_times": ["search over shapes, conformers and spins, with the learned potential OrbMol-v2, 3 runs (2 to 5 atoms): 9 to 24 s each on 4 vCPUs (AMD EPYC, Intel Xeon).", "PBE0-D3(BJ) relaxations and vibrations, in the DFT code, 3 runs (2 to 5 atoms): 5 to 130 s each on 4 vCPUs (AMD EPYC).", "single points in four functionals, with PBE0's charges and bond orders, in the DFT code, 3 runs (2 to 5 atoms): 8 to 28 s each on 4 vCPUs (AMD EPYC).", "CCSD(T) in a triple-zeta basis, and MP2 in a quadruple-zeta one, in the DFT code (5 atoms): 18 s on 8 vCPUs (AMD EPYC).", "CCSD(T) in a triple-zeta basis, and MP2 in a quadruple-zeta one, in the DFT code, 2 runs (2 to 3 atoms): 4 to 8 s each on 4 vCPUs (AMD EPYC).", "PBE0-D3(BJ) single points of the two unrelaxed fragments, in the DFT code (3 atoms): 7 s on 4 vCPUs (AMD EPYC)."]}